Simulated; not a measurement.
{"title": "On β-ZrF₄(100), one Zr atom takes 1 py", "sort": "ligand addition", "process": "A model of a step in thermal atomic layer etching. Materials and reagents are varied systematically, so this pair needn't be a known or workable etch.", "surface": "β-ZrF₄(100). The reacting atom is one of the top Zr atoms, chosen for its low coordination. It starts with 6 F as neighbours, of which 1 F is terminal.", "notation": "Each energy is that of its equation's right side less the left, so it's negative where energy is released. What isn't in square brackets is a gas. py is pyridine.", "series": [{"series": "On fluorides and fluorinated surfaces, a metal atom takes 1 py", "what_changes": "the surface", "here": "β-ZrF₄(100)"}, {"series": "On surfaces of ZrF₄, a metal atom takes 1 py", "what_changes": "the face or the site", "here": "β-ZrF₄(100)"}, {"series": "On β-ZrF₄(100), one Zr atom takes 1 of a neutral base", "what_changes": "the ligand", "here": "py"}, {"series": "On β-ZrF₄(100), one Zr atom takes one py after another", "what_changes": "their number", "here": 1}], "method": {"slab": "The slab was cut from the crystal, at r²SCAN+rVV10's lattice, as a stoichiometric and nonpolar one whose ending the learned potential PET-MAD chose. Both its sides were relaxed in r²SCAN+rVV10 before its lowest atoms were held. For this record DFT relaxed all but the 54 held atoms of the slab's 160 (Zr₃₂F₁₂₈), in a periodic cell of 12.59 by 12.59 Å at 75° (1.54 nm²) that is 32.5 Å high.", "dft": "Plane-wave PAW DFT in our DFT code, with a cutoff of 570 eV (around which the plane waves fade out), the Γ point alone, Gaussian smearing of 0.02 eV and a dipole correction. Each gas is one molecule in a box, at the same cutoff. Structures were converged on r²SCAN+rVV10's own forces, to 0.03 eV/Å unless a doubt says otherwise, by our optimiser, in which a learned potential only chooses the next point. Each energy is then a single point with a search for lower electronic states, magnetic ones included. The values in HSE06-D3(BJ), rev-vdW-DF2, RPBE and ωB97M-V are such single points on r²SCAN+rVV10's structures, and not those methods' own minima or saddles. RPBE has no dispersion term, so can put a state that dispersion binds, as it does a large adsorbed molecule, far too high.", "search": "Each changed surface was searched with the potential PET-MAD-S 1.6, learned from r²SCAN without spin, with D3(BJ) added, in 144 to 480 relaxations from random starts, short hot dynamics, ligands placed anew and hops of anions. Only forms in which every ligand is whole and bonded to the reacting atom, and no other metal atom has moved by over 1.6 Å, were counted. Those counts include a deeper search, from new starts and with more moves of anions, for the surface without its Zr atom and 4 F. The vacancy was also searched without the limit on moves, which gained 0.1 eV at most. Molecules' shapes and spins were searched with the learned potential OrbMol-v2. DFT relaxed the lowest one or few of each, and its own lowest is given. A lower form may exist.", "crystal": "The bulk crystal is ZrF₄ in the space group C2/c, relaxed in r²SCAN+rVV10, with a 3×3×4 mesh of k-points."}, "known_errors": ["This sort of step hasn't been checked against measurements on surfaces.", "A search with twice the effort and another seed led DFT to a form of one of the changed surfaces over 0.1 eV lower in 11 of 46 repeated cases (by up to 1.33 eV). Those repeats were made without any deeper search. On halides, slabs with 1.5 to 2.1 times the atoms changed 12 cases' energies by 0.076 eV on average (2.1% of their mean size), and by at most 0.22. VASP, on the same structures and where it found the same total moments, changed 26 cases' energies by 0.035 eV on average (1.3% of their mean size), and by at most 0.18. A finer k-mesh changed 24 cases' energies by 0.007 eV on average (0.2% of their mean size), and by at most 0.08.", "With two or more ligands on the atom, one search alone can miss a far lower form. ", "Molecules and crystals passed our check of the changes between like cases, against measured or tabulated enthalpies, which include the vibrations that these energies lack. r²SCAN+rVV10's mean errors, with their shares of the enthalpies' mean size, were 0.17 eV (5%) for 19 sublimations of halides, 0.10 eV (9%) for 13 gaseous dimers and adducts, 0.31 eV (33%) for 9 gas reactions that each exchange two to four F for Cl (half of it from InF₃ alone) and 0.33 eV (35%) for 4 reactions that form gaseous acetylacetonates. In the first two groups its values mostly lie above the enthalpies. On r²SCAN+rVV10's structures the four shares were 4, 8, 50 and 52% in HSE06-D3(BJ); 11, 10, 39 and 46% in rev-vdW-DF2; 43, 42, 41 and 53% in RPBE; 4, 5, 35 and 24% in ωB97M-V.", "Energies are electronic ones, extrapolated to no smearing, with no zero-point, thermal or entropy terms and no spin–orbit coupling. They hold for this slab and coverage, and the slab's size wasn't varied for this case.", "These are differences between minima. No barrier was calculated, nor any decomposition of the ligands, and each gas is the one written molecule, though some would condense or form larger ones."], "values": [{"quantity": "energy to take up the last ligand", "definition": "[the starting surface] + pyridine → [the surface with 1 py on its Zr atom]", "eV": {"r²SCAN+rVV10": -1.79, "HSE06-D3(BJ)": -1.7, "rev-vdW-DF2": -1.54, "RPBE": -0.45, "ωB97M-V": -1.8}, "agreement": "The 4 methods with dispersion agree on the sign, and span 0.26 eV, or 15% of r²SCAN+rVV10's value. RPBE, without dispersion, has the same sign as r²SCAN+rVV10."}, {"quantity": "energy for the atom to leave with its ligands", "definition": "[the surface with 1 py on its Zr atom] → [the surface without its Zr atom and 4 F] + ZrF₄(py)", "eV": {"r²SCAN+rVV10": 4.11, "HSE06-D3(BJ)": 3.74, "rev-vdW-DF2": 3.1, "RPBE": 0.45, "ωB97M-V": 4.16}, "agreement": "The 4 methods with dispersion agree on the sign, and span 1.06 eV, or 26% of r²SCAN+rVV10's value. RPBE, without dispersion, has the same sign as r²SCAN+rVV10."}, {"quantity": "energy for the atom to leave as its plain halide", "definition": "[the starting surface] → [the surface without its Zr atom and 4 F] + ZrF₄", "eV": {"r²SCAN+rVV10": 3.45, "HSE06-D3(BJ)": 3.1, "rev-vdW-DF2": 2.56, "RPBE": 0.65, "ωB97M-V": 3.49}, "agreement": "The 4 methods with dispersion agree on the sign, and span 0.93 eV, or 27% of r²SCAN+rVV10's value. RPBE, without dispersion, has the same sign as r²SCAN+rVV10."}, {"quantity": "energy of the whole removal from this site", "definition": "[the starting surface] + pyridine → [the surface without its Zr atom and 4 F] + ZrF₄(py)", "eV": {"r²SCAN+rVV10": 2.32, "HSE06-D3(BJ)": 2.03, "rev-vdW-DF2": 1.56, "RPBE": 0.01, "ωB97M-V": 2.37}, "agreement": "The 4 methods with dispersion agree on the sign, and span 0.81 eV, or 35% of r²SCAN+rVV10's value."}, {"quantity": "energy of the whole removal from the bulk crystal", "definition": "[one Zr atom's share of the bulk crystal] + pyridine → ZrF₄(py)", "eV": {"r²SCAN+rVV10": 1.46, "HSE06-D3(BJ)": 1.22, "rev-vdW-DF2": 0.89, "RPBE": -0.27, "ωB97M-V": 1.5}, "agreement": "The 4 methods with dispersion agree on the sign, and span 0.61 eV, or 42% of r²SCAN+rVV10's value. RPBE, without dispersion, has the opposite sign to r²SCAN+rVV10."}], "states": {"about": "All of these are r²SCAN+rVV10's, unless a key names another method. An atom's number is its place in the cell, and a bonded neighbour is any atom within about 1.3 times the sum of the covalent radii. A slab's gap and edges are those of the whole thin slab at its k-points, surface states and underside included, so they aren't the material's own. Where a molecule has no bound empty level, its LUMO is a state of its box. The dipole is the whole cell's, and is positive where its positive end is on top. Numbers differ from state to state. Positions are those of the reacting atom, its ligands and their bonded neighbours, or of the atoms around a vacancy, with the vacuum along +z.", "each": [{"state": "the starting surface", "formula": "Zr₃₂F₁₂₈", "bonded_neighbours_Å": {"Zr25": "F143 1.87, F133 2.02, F110 2.03, F119 2.04, F124 2.05, F116 2.12"}, "bonds_that_tie_it_to_the_surface_Å": {"Zr25": [2.02, 2.03, 2.04, 2.05, 2.12]}, "bader_charges_e": {"Zr25": 2.88}, "gap_eV": {"r²SCAN+rVV10": 5.56, "HSE06-D3(BJ)": 7.06}, "band_edges_from_the_vacuum_eV": {"r²SCAN+rVV10": {"highest_filled": -10.82, "lowest_empty": -5.26}, "HSE06-D3(BJ)": {"highest_filled": -11.98, "lowest_empty": -4.92}}, "dipole_e_Å": 0.01, "positions_Å": "Zr25 15.18 11.83 17.91; F110 17.09 11.22 18.23; F116 15.98 12.85 16.23; F119 13.26 11.81 17.20; F124 15.23 10.32 16.52; F133 14.82 13.74 18.44; F143 14.66 11.03 19.52"}, {"state": "the surface with 1 py on its Zr atom", "formula": "Zr₃₂C₅H₅NF₁₂₈", "other_starts_relaxed_by_dft_lie_higher_by_eV": [0.04, 0.05], "bonded_neighbours_Å": {"Zr25": "F143 1.89, F133 2.07, F110 2.08, F119 2.09, F116 2.12, F124 2.12, N161 2.35"}, "bonds_that_tie_it_to_the_surface_Å": {"Zr25": [2.07, 2.08, 2.09, 2.12, 2.12]}, "ligands'_bonds_to_metal_atoms_Å": ["py: N161–Zr25 2.35"], "rise_from_its_starting_place_Å": 0.06, "bader_charges_e": {"Zr25": 2.87, "N161": -1.36, "sum over the ligands": 0.17}, "gap_eV": {"r²SCAN+rVV10": 3.47, "HSE06-D3(BJ)": 4.26}, "band_edges_from_the_vacuum_eV": {"r²SCAN+rVV10": {"highest_filled": -7.74, "lowest_empty": -4.26}, "HSE06-D3(BJ)": {"highest_filled": -8.17, "lowest_empty": -3.91}}, "dipole_e_Å": 0.86, "positions_Å": "Zr25 15.20 11.86 17.97; F110 17.03 10.90 18.13; F116 16.06 12.90 16.34; F119 13.26 11.72 17.20; F124 15.25 10.38 16.45; F133 14.36 13.74 18.25; F143 14.57 10.80 19.41; N161 16.51 12.94 19.59; C162 16.90 12.22 20.66; C163 17.75 12.74 21.62; C164 18.22 14.04 21.47; C165 17.82 14.78 20.37; C166 16.98 14.19 19.45; H167 16.52 11.21 20.73; H168 18.04 12.12 22.46; H169 18.89 14.47 22.21; H170 18.17 15.79 20.21; H171 16.65 14.73 18.57"}, {"state": "pyridine", "formula": "C₅H₅N", "bader_charges_e": {"N1": -1.24}}, {"state": "the surface without its Zr atom and 4 F", "formula": "Zr₃₁F₁₂₄", "other_starts_relaxed_by_dft_lie_higher_by_eV": [0.0, 0.06, 0.11, 0.2], "bonded_neighbours_Å": {"F121": "Zr27 1.91", "F129": "Zr24 1.89", "F109": "Zr21 1.89", "Zr24": "F139 1.89, F129 1.89, F114 2.02, F115 2.12, F140 2.15, F120 2.17", "Zr21": "F109 1.89, F137 1.89, F138 2.05, F110 2.08, F112 2.13, F124 2.15", "Zr23": "F144 1.86, F111 2.04, F113 2.07, F116 2.07, F132 2.08, F123 2.09", "Zr26": "F89 2.03, F69 2.04, F120 2.05, F91 2.05, F67 2.09, F131 2.10, F128 2.11", "F116": "Zr23 2.07, Zr7 2.21"}, "gap_eV": {"r²SCAN+rVV10": 5.34, "HSE06-D3(BJ)": 6.87}, "dipole_e_Å": -0.05, "positions_Å": "Zr21 18.72 9.60 18.00; Zr23 11.12 11.19 16.97; Zr24 13.94 15.61 17.89; Zr26 16.74 14.57 15.05; F109 17.22 10.01 19.06; F116 12.07 10.85 15.17; F121 15.20 10.43 16.27; F129 13.27 13.93 18.42"}, {"state": "ZrF₄(py)", "formula": "ZrC₅H₅NF₄", "bonded_neighbours_Å": {"Zr1": "F2 1.91, F4 1.92, F3 1.93, F5 1.93, N6 2.44"}, "bader_charges_e": {"Zr1": 2.76, "F2": -0.71, "F3": -0.72, "F4": -0.71, "F5": -0.72, "N6": -1.34}, "homo_lumo_gap_eV": {"r²SCAN+rVV10": 4.95, "HSE06-D3(BJ)": 5.73}, "positions_Å": "Zr1 10.26 7.62 7.49; F2 8.99 8.50 6.35; F3 11.66 8.75 8.16; F4 11.28 6.62 6.21; F5 9.56 6.15 8.51; N6 9.06 8.83 9.24; C7 7.98 8.29 9.82; C8 7.20 8.99 10.73; C9 7.56 10.29 11.06; C10 8.68 10.84 10.46; C11 9.40 10.08 9.56; H12 7.75 7.27 9.55; H13 6.34 8.51 11.18; H14 6.97 10.86 11.77; H15 9.00 11.85 10.69; H16 10.29 10.46 9.08"}, {"state": "ZrF₄", "formula": "ZrF₄", "bonded_neighbours_Å": {"Zr1": "F5 1.90, F3 1.90, F2 1.90, F4 1.90"}, "bader_charges_e": {"Zr1": 2.75, "F5": -0.69}}]}, "run_times": ["r²SCAN+rVV10 relaxation in our DFT code, with the learned potential PET-MAD choosing the steps, 14 runs (155 to 171 atoms): 52 to 164 s each on 16 vCPUs (AMD EPYC).", "r²SCAN+rVV10 single point in our DFT code, with a search for lower electronic states, 14 runs (155 to 171 atoms): 105 to 646 s each on 16 vCPUs (AMD EPYC, AMD EPYC 9755, Intel Xeon).", "search for low forms with the learned potential PET-MAD and D3(BJ), 3 runs (155 to 171 atoms): 2,323 to 3,396 s each on 16 vCPUs (AMD EPYC, Intel Xeon).", "search for low forms with the learned potential PET-MAD and D3(BJ), 3 runs (155 to 160 atoms): 2,904 to 3,748 s each on 32 vCPUs (AMD EPYC).", "rev-vdW-DF2 single point in our DFT code, with a search for lower electronic states, 4 runs (155 to 171 atoms): 51 to 277 s each on 16 vCPUs (AMD EPYC, Intel Xeon).", "RPBE single point in our DFT code, with a search for lower electronic states, 4 runs (155 to 171 atoms): 42 to 137 s each on 16 vCPUs (AMD EPYC, Intel Xeon).", "HSE06-D3(BJ) single point in our DFT code, with a search for lower electronic states, 2 runs (155 to 160 atoms): 21 to 23 s each on one H200.", "ωB97M-V single point in our DFT code, with a search for lower electronic states (160 atoms): 59 s on one H200.", "HSE06-D3(BJ) single point in our DFT code, with a search for lower electronic states (171 atoms): 745 s on 16 vCPUs (AMD EPYC).", "a run of our DFT code that needed more memory (171 atoms): 2,288 s on 16 vCPUs (Intel Xeon).", "ωB97M-V single point in our DFT code, with a search for lower electronic states (171 atoms): 3,139 s on 32 vCPUs (AMD EPYC 9755).", "search for a molecule's low forms with the learned potential OrbMol-v2, 3 runs (5 to 16 atoms): 13 to 56 s each on 8 vCPUs (AMD EPYC, Intel Xeon).", "r²SCAN+rVV10 relaxation of a molecule in our DFT code, with the learned potential OrbMol-v2 choosing the steps, 3 runs (5 to 16 atoms): 17 to 208 s each on 16 vCPUs (AMD EPYC).", "r²SCAN+rVV10 single point of a molecule in our DFT code, with a search for lower electronic states, 2 runs (5 to 11 atoms): 44 to 74 s each on 8 vCPUs (AMD EPYC).", "rev-vdW-DF2 single point of a molecule in our DFT code, with a search for lower electronic states, 2 runs (5 to 11 atoms): 20 to 30 s each on 8 vCPUs (AMD EPYC).", "RPBE single point of a molecule in our DFT code, with a search for lower electronic states, 2 runs (5 to 11 atoms): 12 to 16 s each on 8 vCPUs (AMD EPYC).", "HSE06-D3(BJ) single point of a molecule in our DFT code, with a search for lower electronic states (11 atoms): 37 s on 8 vCPUs (AMD EPYC).", "ωB97M-V single point of a molecule in our DFT code, with a search for lower electronic states (11 atoms): 92 s on 8 vCPUs (AMD EPYC).", "HSE06-D3(BJ) single point in our DFT code, with a search for lower electronic states (155 atoms): 22 s on one H100.", "ωB97M-V single point in our DFT code, with a search for lower electronic states, 2 runs (155 atoms): 62 to 63 s each on one H100.", "r²SCAN+rVV10 single point of a molecule in our DFT code, with a search for lower electronic states (16 atoms): 63 s on 16 vCPUs (AMD EPYC).", "rev-vdW-DF2 single point of a molecule in our DFT code, with a search for lower electronic states (16 atoms): 104 s on 16 vCPUs (Intel Xeon).", "RPBE single point of a molecule in our DFT code, with a search for lower electronic states (16 atoms): 31 s on 16 vCPUs (Intel Xeon).", "HSE06-D3(BJ) single point of a molecule in our DFT code, with a search for lower electronic states (16 atoms): 50 s on 16 vCPUs (AMD EPYC).", "ωB97M-V single point of a molecule in our DFT code, with a search for lower electronic states (16 atoms): 331 s on 16 vCPUs (Intel Xeon).", "HSE06-D3(BJ) single point of a molecule in our DFT code, with a search for lower electronic states (5 atoms): 12 s on one H200.", "ωB97M-V single point of a molecule in our DFT code, with a search for lower electronic states (5 atoms): 14 s on one H200.", "r²SCAN+rVV10 single point of the bulk crystal in our DFT code, with a search for lower electronic states (30 atoms): 18 s on 16 vCPUs (AMD EPYC).", "rev-vdW-DF2 single point of the bulk crystal in our DFT code, with a search for lower electronic states (30 atoms): 11 s on 16 vCPUs (AMD EPYC).", "RPBE single point of the bulk crystal in our DFT code, with a search for lower electronic states (30 atoms): 10 s on 16 vCPUs (AMD EPYC).", "HSE06-D3(BJ) single point of the bulk crystal in our DFT code, with a search for lower electronic states (30 atoms): 23 s on one H200.", "ωB97M-V single point of the bulk crystal in our DFT code, with a search for lower electronic states (30 atoms): 36 s on one H200."]}